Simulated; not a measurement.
{"formula": "Ag2Cu(SeO3)2", "space_group": "C2/m", "property": "orbital make-up of the electronic states", "method": {"name": "r²SCAN+U+rVV10 (U = 3 eV on Cu), with Löwdin's projections of the states", "program": "our DFT code", "known_error": "In our tests on eleven compounds of Cr to Ni, VASP's U, which acts on other orbitals than our DFT code's, gave the d states 1 to 9 points more of the valence edge, in one made the lowest empty state another band's, and moved the d states' centre up by up to 0.4 eV and the anion's p down by up to 0.6 in the five where those were compared, while another choice of orbitals often changes a share by 10 to 60% of itself."}, "notes": ["Our DFT code projects the states on free atoms' orbitals, made orthogonal by Löwdin's method, and our own script averages over energy, so counts and shares are approximate.", "A shell's centre is the mean energy of the middle 80% of its filled states, over all its element's atoms, and its marks are the means around their 10% and 90% points. Its count includes its share of the bonds, so a formally empty shell has one too.", "What a shell has below the lowest energy that is counted, as in the 2s bands of N, O and F, is left out, so its count can be short.", "Energies are from the valence-band top, and states are counted down to −12 eV. A shell may have gaps between its marks, so its centre is a mean and needn't be a level. Weight in a distant band can pull a mark far out, and the centre too.", "The U lowers the filled states of the shell that it acts on and raises the empty ones, so these figures depend on its size.", "The shares of the highest filled and the lowest empty state are means over any states that are degenerate with them. Those within 0.3 eV can differ, since a flatter band nearby can outweigh that state.", "The rest of the states lies in shells that aren't named, such as most elements' outer s, or in no orbital, as between the atoms. Most metals' empty p shells aren't projected on, so their neighbours' counts and shares take in part of that weight.", "These states are calculated without spin–orbit coupling, which would split Se 4p.", "The remaining notes are on the crystal's structure and ground state.", "In our tests on ten oxides and oxychlorides of divalent Cu, the gap in r²SCAN with a U missed measured ones by 0.4 eV on average, and was from 1.0 too narrow to 0.4 too wide.", "r²SCAN+U+rVV10 can choose the wrong magnetic order, or give one to a crystal that really has none.", "Where Cu is beyond divalent, the gap and the moments can be false: r²SCAN with a U gave both to LaCuO₃, whose films are paramagnetic metals (Wang et al., arXiv:2504.07369, 2025)."], "caution": "The crystal's structure or ground state is in some doubt; see the notes after the results.", "values": {"filled_shells": {"Ag 4d": {"electrons_per_atom": 9.9, "centre_eV": -1.89, "lower_mark_eV": -3.6, "upper_mark_eV": -0.6}, "Cu 3d": {"electrons_per_atom": 9.2, "centre_eV": -4.04, "lower_mark_eV": -6.2, "upper_mark_eV": -2.5}, "Se 4p": {"electrons_per_atom": 2.1, "centre_eV": -5.61, "lower_mark_eV": -7.3, "upper_mark_eV": -2.0}, "O 2p": {"electrons_per_atom": 4.9, "centre_eV": -3.73, "lower_mark_eV": -7.2, "upper_mark_eV": -0.9}}, "shares_within_0.3_eV_of_the_valence_band_top_percent": {"O 2p": 44, "Ag 4d": 43, "Se 4p": 4, "Cu 3d": 3, "the rest": 7}, "shares_within_0.3_eV_of_the_conduction_band_bottom_percent": {"Cu 3d": 57, "O 2p": 25, "Se 4p": 8, "Ag 4d": 2, "the rest": 9}, "shares_of_the_highest_filled_state_percent": {"O 2p": 48, "Ag 4d": 32, "Se 4p": 7, "Cu 3d": 4, "the rest": 10}, "shares_of_the_lowest_empty_state_percent": {"Cu 3d": 52, "O 2p": 23, "Se 4p": 10, "Ag 4d": 2, "the rest": 13}, "other_spins_edge_below_the_valence_band_top_eV": 0.17, "other_spins_edge_above_the_conduction_band_bottom_eV": 1.47, "top_and_bottom_have_opposite_spins": true}, "structure": {"cell": {"a": 11.225, "b": 5.227, "c": 7.73, "beta": 134.52}, "sites": [["Ag", "4i", 0.3914, 0, 0.2328], ["Cu", "2a", 0, 0, 0], ["Se", "4i", 0.2494, 0, 0.6801], ["O", "4i", 0.3512, 0, 0.5966], ["O", "8j", 0.1693, 0.2511, 0.1145]], "relaxed_in": "r²SCAN+U+rVV10 (U = 3 eV on Cu)", "starting_structure": "a calculated one from the Alexandria database"}, "ground_state": {"method": "r²SCAN+U+rVV10", "program": "our DFT code", "energy_above_hull_meV_per_atom": 63, "magnetic_order": "ferromagnetic", "kind_of_order_is_decided_in_this_method": false}, "notes_on_the_results": {"notes": ["The remaining notes are on the crystal's structure and ground state.", "The crystal's strongest bonds, judged by their lengths, formed layers before its relaxation, and now form a three-dimensional network.", "The magnetic order is undecided, since the lowest states are too close to rank with confidence.", "The gap depends on the order: in r²SCAN+U+rVV10 and on the same k-points, another state, with opposed spins and no net moment, has a gap that is 0.09 eV wider.", "The electrons with a U may settle in several states, and this is the lowest that a search found in this cell."]}, "run_times": {"this_property": ["Our DFT code, r²SCAN+U+rVV10 single point with density of states (11 atoms, 6×6×6 k-mesh, 13×13×13 k-mesh for the density of states, spin-polarised): 77 s on 16 vCPUs (AMD EPYC)."]}}